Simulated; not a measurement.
{"formula": "InAlAs2", "space_group": "R3m", "property": "large polarons", "method": {"name": "r²SCAN+rVV10, by Fröhlich's model and Feynman's solution of it, from the band masses, the Born charges and the vibrations at Γ, with the response to a field in r²SCAN", "program": "dft", "known_error": "In our tests on six simple semiconductors and halides, the electrons' coupling lay within 20% of the value that follows from measurements in five (listed by Devreese, arXiv:cond-mat/0004497) and was half of it in CuCl (whose measured phonon we took from memory), and holes, edges of d or f bands and compounds of Pb, Bi or Po weren't tested."}, "notes": ["Spin–orbit coupling is left out. Where an edge is made of the levels of In or As, other than s levels, it can change that carrier's mass severalfold, and the other values change with the mass.", "Masses are in electron masses, at the polar phonons' energy from each band edge, and α is the Fröhlich coupling. The model leaves out short-range forces, which can trap a carrier whatever its α."], "caution": "Some of these results are doubtful; see the notes after them.", "structure": {"cell": {"a": 4.149, "c": 20.368}, "sites": [["In", "3a", 0, 0, 0], ["Al", "3a", 0, 0, 0.4989], ["As", "3a", 0, 0, 0.1293], ["As", "3a", 0, 0, 0.6186]], "relaxed_in": "r²SCAN+rVV10", "starting_structure": "a guess, made by putting other elements into another crystal's structure, and relaxing or resizing it with learned potentials"}, "values": {"electron_frohlich_coupling": 0.114, "electron_polaron_binding_meV": 3.9, "electron_polaron_mass_m_e": 0.081, "hole_frohlich_coupling": 0.255, "hole_polaron_binding_meV": 8.9, "hole_polaron_mass_m_e": 0.4, "mean_longitudinal_polar_phonon_meV": 34}, "ground_state": {"method": "r²SCAN+rVV10", "program": "dft", "energy_above_hull_meV_per_atom": 25, "magnetic_order": "none"}, "notes_on_the_results": {"notes": ["ε∞ is 9.81 and ε₀ is 12.2, and 1/ε∞ − 1/ε₀, as a mean over directions, is 0.0200. The longitudinal polar modes that screen most lie between 26 and 46 meV.", "Electrons, at Γ: the conductivity mass is 0.079, and α uses ⟨√m⟩² = 0.079. Summed over the polar modes, α is 0.11, and with a mean phonon of 35 meV the length √(ħ/2mω) is 37.3 Å. The polaron is bound by 3.9 meV, and its mass is 0.081.", "Holes, at Γ: the conductivity mass is 0.38, and α uses ⟨√m⟩² = 0.40, over 2 bands. Summed over the polar modes, α is 0.26, and with a mean phonon of 35 meV the length √(ħ/2mω) is 16.5 Å. The polaron is bound by 8.9 meV, and its mass is 0.40. With the band's anisotropy, the coupling is taken to add to the polaron's mass as α = 0.29 would in a round band. By direction and band, the masses run from about 0.067 to 2.7 or more, so one mass stands for them only roughly.", "With so narrow a calculated gap, ε∞ and a light band's mass can be far off, and the polarons' values with them.", "The remaining notes are on the crystal's structure and ground state.", "The crystal lies 25 meV per atom above another structure of this formula, one from Alexandria in space group I-42d.", "At its size, the gap in r²SCAN+rVV10 is typically 20 to 40% too narrow, by our tests, and can be under half the real one."]}, "run_times": {"this_property": ["r²SCAN+rVV10 finite-difference Γ-point phonons with their ground state (4 atoms, 256 k-points): 21 s on 16 vCPUs (AMD EPYC).", "r²SCAN DFPT permittivity and Born charges with their ground state (4 atoms, 256 k-points, 1,372-point k-mesh for the density and further k-points of its own for the field's response): 79 s on 4 vCPUs (AMD EPYC).", "r²SCAN+rVV10 single point with band energies (4 atoms, 108 k-points, bands at 56 k-points): 16 s on 4 vCPUs (Intel Xeon).", "Together these used 12 vCPU-minutes."]}}